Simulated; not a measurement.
{"formula": "AcBi3S6", "space_group": "P2_1/m", "property": "point defect", "of": {"defect": "Mg on Ac's site"}, "method": {"name": "HSE06 supercell at one k-point, with the atoms held where r²SCAN+rVV10 left them after a search in PBEsol, and corrected for its size", "program": "VASP 6.6.1, with our DFT code for the band gap and the permittivities, and pydefect 0.10.1 for the correction", "known_error": "Only two deep acceptors' levels were checked, which were 0.06 and 0.13 eV deeper than measured."}, "notes": ["Charges from +1 to −1 were calculated, in a supercell of 60 atoms whose images lie 11.6 Å apart. There, at one mean-value k-point, away from Γ, VASP relaxed ten defect structures with PBEsol, and then, with r²SCAN+rVV10, the best at each charge that the defect held. A relaxation stops, often at its first step in the second functional, once it is predicted to gain under 4 meV more in the first or 8 meV in the second, and that gain is counted. One that runs out of steps may have up to 50 meV left. The size correction (after Kumagai and Oba) uses a static permittivity of 22 to 51 by axis.", "This Mg has no valence electron left to give once the defect's charge is −1, so at +1 the further holes are on the host's atoms. Only the nearest neighbours are listed, so longer bonds may be left out.", "The remaining notes are on the crystal's structure and ground state.", "Without spin–orbit coupling, the gap in r²SCAN+rVV10 of a compound of Pb, Bi or Po can be far wider than the real one, as it is in PbTe and Bi₂Te₃.", "With spin–orbit coupling a gap in r²SCAN+rVV10 is usually too narrow, so it needn't be nearer the real one than the gap without."], "values": {"host_band_gap_eV": 2.04, "stable_charges": [1, -1], "transition_levels": [{"charges": "+1/-1", "above_valence_band_eV": 0.83, "below_conduction_band_eV": 1.21}]}, "structure": {"cell": {"a": 11.604, "b": 4.088, "c": 11.766, "beta": 107.63}, "sites": [["Bi", "2e", 0.0551, 0.25, 0.1645], ["Bi", "2e", 0.3445, 0.25, 0.9042], ["Bi", "2e", 0.814, 0.25, 0.5206], ["Ac", "2e", 0.4545, 0.25, 0.3059], ["S", "2e", 0.0256, 0.25, 0.3835], ["S", "2e", 0.0996, 0.25, 0.9259], ["S", "2e", 0.3816, 0.25, 0.5353], ["S", "2e", 0.5745, 0.25, 0.8969], ["S", "2e", 0.6994, 0.25, 0.2486], ["S", "2e", 0.7572, 0.25, 0.7247]], "relaxed_in": "r²SCAN+rVV10", "starting_structure": "a calculated one from the Open Quantum Materials Database"}, "ground_state": {"method": "r²SCAN+rVV10", "program": "our DFT code", "energy_above_hull_meV_per_atom": 0, "magnetic_order": "none"}, "notes_on_the_results": {"notes": ["VASP then ran HSE06 on three of the defect's structures and on the perfect cell, with the atoms held. Those are the states that were stable in r²SCAN or might become so, and the hybrid hasn't tested any other charge. The valence-band top is the perfect cell's highest level, moved by r²SCAN's step from its k-point to the true top, and the gap of 2.0 eV is HSE06's by our DFT code. These values leave out spin–orbit coupling, which narrows the ground state's gap by 0.62 eV.", "As the Fermi level rises through the gap, the defect's charge goes from +1 to −1. (+1/−1) lies 0.83 eV above the valence-band top and 1.21 eV below the conduction-band bottom. It takes more than one electron at once (negative U), and there the charge 0 lies 0.61 eV higher.", "Counting from the valence-band top, the study from r²SCAN+rVV10's energies, in the same gap, has (+1/−1) at 0.74 eV.", "At a charge of −1, it has 4 S at 2.51 to 2.71 Å, where Ac had 8 S at 3.02 to 3.13 Å (of which 4 S are now 3.53 to 3.78 Å away), and lies 0.8 Å off the site. At a charge of +1, it has 5 S at 2.50 to 3.05 Å, where Ac had 8 S at 3.02 to 3.13 Å (of which 3 S are now 3.42 to 3.99 Å away), and lies 0.9 Å off the site, and one S atom has moved 1.4 Å towards the defect's site, and two S have formed a bond of 2.11 Å."]}, "run_times": {"this_property": ["Our DFT code, r²SCAN single point, 2 runs (20 atoms): 63 s (18 k-points) and 72 s (84 k-points) on 4 vCPUs (Intel Xeon).", "Our DFT code, r²SCAN single point with band energies, 3 runs (20 atoms, 18 k-points): from 47 s (bands at 35 k-points) to 75 s (bands at 67 k-points) on 4 vCPUs (Intel Xeon), summing to 3.2 min.", "Our DFT code, r²SCAN single point with band energies (20 atoms, 48 k-points, bands at 4 k-points): 26 s on 16 vCPUs (Intel Xeon).", "Our DFT code, HSE06 single point with band energies (20 atoms, 15 k-points, bands at 3 k-points): 1.9 min on 32 vCPUs (Intel Xeon).", "Our DFT code, r²SCAN DFPT Γ-point phonons, permittivity and Born charges with their ground state (20 atoms, 36 k-points, 144-point k-mesh for the field's response in a reduced basis): 36 min on 16 vCPUs (Intel Xeon).", "Our DFT code, r²SCAN DFPT permittivity and Born charges with their ground state (20 atoms, 120 k-points, 384-point k-mesh for the field's response in a reduced basis): 20 min on 16 vCPUs (Intel Xeon).", "pydefect, finite-size charge corrections, 11 runs: 2 to 3 s each on 4 vCPUs (AMD EPYC), summing to 31 s.", "Its runs, timed or not, include those on the perfect crystal, and the semilocal search for the defect's structures."]}}